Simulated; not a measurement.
{"formula": "Rb3Sb", "space_group": "P6_3/mmc", "property": "point defect", "of": {"defect": "O on Sb's site"}, "method": {"name": "r²SCAN+rVV10 supercell at one k-point, searched from several starting structures in PBEsol, corrected for its size, and set against HSE06's band edges", "program": "VASP 6.6.1, with our DFT code for the band edges and the permittivity, and pydefect 0.10.1 for the correction"}, "notes": ["Charges from +1 to −1 were calculated, in a supercell of 48 atoms whose images lie 10.9 Å apart. There, at one mean-value k-point, away from Γ, VASP relaxed twelve defect structures with PBEsol, and then, with r²SCAN+rVV10, the best at each charge that the defect held. A relaxation stops, often at its first step in the second functional, once it is predicted to gain under 4 meV more in the first or 8 meV in the second, and that gain is counted. One that runs out of steps may have up to 50 meV left. The size correction (after Kumagai and Oba) uses a static permittivity of 9.8 to 15.9 by axis.", "O₂ is taken as no richer than at 1000 K and 1 bar, and all else is at 0 K.", "Only the nearest neighbours are listed, so longer bonds may be left out."], "caution": "Some of these results are doubtful; see the notes after them.", "values": {"host_band_gap_eV": 0.65, "stable_charges": [1, 0], "transition_levels": [{"charges": "+1/0", "above_valence_band_eV": 0.63, "below_conduction_band_eV": 0.02, "kind": "shallow donor"}], "formation_energy_with_fermi_level_at_valence_band_top_eV": {"+1": 0.45, "0": 1.08, "-1": 2.08}, "formation_energy_with_fermi_level_in_mid_gap_eV": 0.77, "growth_for_these_energies": {"favours_the_defect": "most", "chemical_potentials_from_elements_at_0_K_eV": {"O": -3.32, "Sb": -1.98}, "in_equilibrium_with": ["solid Rb₂O from the Materials Project", "solid Rb₉O₂ from the Materials Project"]}}, "structure": {"cell": {"a": 6.306, "c": 11.124}, "sites": [["Rb", "2b", 0, 0, 0.25], ["Rb", "4f", "1/3", "2/3", 0.5837], ["Sb", "2c", "1/3", "2/3", 0.25]], "relaxed_in": "r²SCAN+rVV10", "starting_structure": "a calculated one from the Materials Project"}, "ground_state": {"method": "r²SCAN+rVV10", "program": "our DFT code", "energy_above_hull_meV_per_atom": 0, "magnetic_order": "none"}, "notes_on_the_results": {"notes": ["Aligned by the mean electrostatic potential, HSE06's valence-band top lies 0.20 eV below r²SCAN+rVV10's, and its conduction-band bottom 0.05 eV above r²SCAN+rVV10's, whose gap is 0.40 eV with the supercell's settings. These values leave out spin–orbit coupling, which narrows the ground state's gap by 0.03 eV. Unless it is said below, a deep level stays put while those edges move, so its depth changes by that edge's shift.", "The level (+1/0) is shallow: no deeper state of its electron was found by a search that began in PBEsol, and a hydrogen-like model with a calculated band mass of 0.17 free-electron masses binds it by roughly 0.017 eV. No negative state was found to be stable in the gap (though the crossing (+1/−1) lies only 0.17 eV inside the conduction band).", "At a charge of +1, it has 5 Rb at 2.71 to 3.05 Å, where Sb had 11 Rb at 3.64 to 4.08 Å (of which 6 Rb are now 4.78 to 4.83 Å away), and 9 Rb atoms have moved 0.8 to 0.9 Å off their sites.", "At a charge of −1 it or the atoms near it can rearrange, but the best such structure that was found misses being stable by 0.36 eV where it comes nearest: it has 6 Rb at 2.73 to 2.86 Å, where Sb had 11 Rb at 3.64 to 4.08 Å (of which 5 Rb are now 5.41 to 5.71 Å away), and lies 1.8 Å off the site, and 2 Rb atoms have moved 1.3 to 1.5 Å towards the defect's site.", "Another form of this crystal is 3 meV per atom lower, so this one may be unstable to a distortion that this supercell can't hold.", "The remaining notes are on the crystal's structure and ground state.", "In r²SCAN+rVV10, a gap as narrow as this crystal's is often half the real one, or less."], "on_the_method": {"known_error": "Twenty donors' levels were 0.15 eV from measured ones on average, but the seven deeper than 0.1 eV were 0.4 off and the worst 1.4; formation energies were 0.5 eV off for Schottky and Frenkel pairs, nearly all in halides, and a like calculation of neutral oxygen vacancies was 0.8 eV off."}}, "run_times": {"this_property": ["Our DFT code, r²SCAN single point, 2 runs (8 atoms): 7 s (32 k-points) and 16 s (144 k-points) on 4 vCPUs (AMD EPYC).", "Our DFT code, r²SCAN single point with band energies, 2 runs (8 atoms, 75 k-points): 15 s (bands at 39 k-points) and 23 s (bands at 56 k-points) on 4 vCPUs (AMD EPYC).", "Our DFT code, HSE06 single point with band energies (8 atoms, 75 k-points, bands at 3 k-points): 1.8 min on 16 vCPUs (AMD EPYC).", "Our DFT code, r²SCAN single point with band energies (8 atoms, 75 k-points, bands at 4 k-points): 8 s on 4 vCPUs (AMD EPYC).", "Our DFT code, r²SCAN DFPT Γ-point phonons, permittivity and Born charges with their ground state (8 atoms, 144 k-points, further k-points of its own for the field's response): 70 s on 16 vCPUs (AMD EPYC).", "Our DFT code, r²SCAN DFPT Γ-point phonons with their ground state (8 atoms, 600 k-points): 84 s on 16 vCPUs (AMD EPYC).", "pydefect, finite-size charge corrections, 11 runs: 2 to 3 s each on 4 vCPUs (Intel Xeon), summing to 24 s.", "Its runs, timed or not, include those on the perfect crystal, and any on an element, but not those behind its hull of competing phases."]}}